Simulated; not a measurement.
{"formula": "Ca2Pt3Sn", "space_group": "R-3m", "property": "plasma frequency and Fermi velocity", "method": {"name": "r²SCAN", "program": "The DFT code and BoltzTraP2 26.3.1", "known_error": "In our tests on 28 metals, its plasma frequencies missed the measured ones by 13% in the median and were mostly too high, most of all in the magnets Fe and FeSn, at 1.7 and 2.6 times the measured."}, "notes": ["BoltzTraP2 interpolated the bands from 189 irreducible k-points. The sums over the Fermi surface are at 300 K, without spin–orbit coupling. The plasma frequency is Drude's, unscreened. All electrons are taken to have one mean free path λ, which isn't calculated. Correlations that make electrons heavier are left out."], "values": {"plasma_frequency_eV": 5.03, "rms_fermi_velocity_1e5_m_per_s": 6.51, "resistivity_times_mean_free_path_1e-16_ohm_m2": 13.5, "lowest_plasma_frequency_eV": 4.04, "highest_plasma_frequency_eV": 6.58, "resistivity_times_mean_free_path_along_best_axis_1e-16_ohm_m2": 8.63, "resistivity_times_mean_free_path_along_worst_axis_1e-16_ohm_m2": 18.8}, "structure": {"cell": {"a": 5.66, "c": 12.925}, "sites": [["Ca", "6c", 0, 0, 0.3759], ["Pt", "9d", 0.5, 0, 0.5], ["Sn", "3a", 0, 0, 0]], "relaxed_in": "r²SCAN", "starting_structure": "a calculated one from the Alexandria database"}, "ground_state": {"method": "r²SCAN", "program": "dft", "energy_above_hull_meV_per_atom": 39, "magnetic_order": "none"}, "notes_on_the_results": {"notes": ["The plasma frequency is 4.04 eV in the ab plane and 6.58 along c, with a root mean square of 5.03. On their own k-mesh, these sums have 0.45 states per eV and atom at the Fermi level.", "The resistivity times λ is 18.8 × 10⁻¹⁶ Ω m² in the ab plane and 8.63 along c, with a harmonic mean of 13.5."]}, "run_times": {"this_property": ["r²SCAN single point with band energies, 2 runs (6 atoms, 432 k-points): 17 s (bands at 77 k-points) and 25 s (bands at 189 k-points) on 4 vCPUs (AMD EPYC).", "r²SCAN single point with band energies (6 atoms, 432 k-points, bands at 320 k-points): 11 s on 16 vCPUs (AMD EPYC).", "BoltzTraP2, band interpolation and Boltzmann transport, 2 runs (6 atoms, 6 bands): 9 s (77 irreducible k-points) and 9 s (189 irreducible k-points) on 4 vCPUs (AMD EPYC).", "Together these used 6.9 vCPU-minutes."]}}